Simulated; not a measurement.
{"formula": "Sc4MgCu5", "space_group": "P4/mmm", "property": "plasma frequency and Fermi velocity", "method": {"name": "r²SCAN", "program": "The DFT code and BoltzTraP2 26.3.1", "known_error": "In our tests on 28 metals, its plasma frequencies missed the measured ones by 13% in the median and were mostly too high, most of all in the magnets Fe and FeSn, at 1.7 and 2.6 times the measured."}, "notes": ["BoltzTraP2 interpolated the bands from 814 irreducible k-points. The sums over the Fermi surface are at 300 K, without spin–orbit coupling. The plasma frequency is Drude's, unscreened. All electrons are taken to have one mean free path λ, which isn't calculated. Correlations that make electrons heavier are left out."], "values": {"plasma_frequency_eV": 4.89, "rms_fermi_velocity_1e5_m_per_s": 4.98, "resistivity_times_mean_free_path_1e-16_ohm_m2": 11.0, "lowest_plasma_frequency_eV": 4.59, "highest_plasma_frequency_eV": 5.03, "resistivity_times_mean_free_path_along_best_axis_1e-16_ohm_m2": 10.4, "resistivity_times_mean_free_path_along_worst_axis_1e-16_ohm_m2": 12.2}, "structure": {"cell": {"a": 3.22, "c": 16.078}, "sites": [["Sc", "2g", 0, 0, 0.1969], ["Sc", "2g", 0, 0, 0.3988], ["Mg", "1a", 0, 0, 0], ["Cu", "1d", 0.5, 0.5, 0.5], ["Cu", "2h", 0.5, 0.5, 0.0985], ["Cu", "2h", 0.5, 0.5, 0.297]], "relaxed_in": "r²SCAN", "starting_structure": "a calculated one from the Alexandria database"}, "ground_state": {"method": "r²SCAN", "program": "dft", "energy_above_hull_meV_per_atom": 20, "magnetic_order": "none"}, "notes_on_the_results": {"notes": ["The plasma frequency is 5.03 eV in the ab plane and 4.59 along c, with a root mean square of 4.89. On their own k-mesh, these sums have 0.61 states per eV and atom at the Fermi level.", "The resistivity times λ is 10.4 × 10⁻¹⁶ Ω m² in the ab plane and 12.2 along c, with a harmonic mean of 11.0."]}, "run_times": {"this_property": ["r²SCAN single point with band energies (10 atoms, 288 k-points, bands at 56 k-points): 19 s on 4 vCPUs (AMD EPYC).", "r²SCAN single point with band energies, 6 runs (10 atoms, 288 k-points): from 9 s (bands at 132 k-points) to 22 s (bands at 814 k-points) on 16 vCPUs (AMD EPYC), summing to 97 s.", "BoltzTraP2, band interpolation and Boltzmann transport, 4 runs (10 atoms, 8 bands): from 10 s (56 irreducible k-points) to 17 s (814 irreducible k-points) on 4 vCPUs (AMD EPYC), summing to 49 s.", "Together these used 30 vCPU-minutes."]}}